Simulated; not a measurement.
{"formula": "MnNi14As", "space_group": "P4/mmm", "property": "magnetic ground state among collinear orders", "method": {"name": "r²SCAN", "program": "dft", "known_error": "On metals of V to Ni other than oxides and halides in our tests, it told rightly whether a magnet has a net moment or is an antiferromagnet in 82 of 96, made strong magnets' net moments 14% too large on average, and gave moments to 13 of 22 that have no magnetic order. Its competing phases and elements may have used any of our builds. Put on one zero, their energies agreed within 0.13 meV per atom in nine of ten, but about one magnetic run in fifty ended in another state."}, "notes": ["The moments are spins alone, and a site's is that within a sphere whose radius is about 0.4 of its atom's shortest bond.", "A label such as Ni1 counts that element's sites, in the structure's order.", "Moments that are too large can reverse the polarisation's sign, as they do in iron.", "In our tests r²SCAN made most magnetic metals' net moments too large, a few by over half. A weak moment can be several times too large, and even a large one may not be real."], "caution": "Some of these results are doubtful; see the notes after them.", "values": {"magnetic_order": "ferromagnetic", "kind_of_order_is_decided_in_this_method": true, "net_moment_μB_per_formula_unit": 12.5, "magnetisation_T": 0.84, "site_moments_μB": {"Mn": 3.55, "Ni1": 0.78, "Ni2": 0.79, "Ni3": 0.81, "Ni4": 0.53, "Ni5": 0.68, "As": 0.04}, "spin_polarisation_at_fermi_level_percent": -70, "list_of_orders": [{"order": "parallel spins", "energy_meV_per_magnetic_atom": 0}, {"order": "spins opposed in none of the Mn–Mn pairs at 4.97 Å and 1/6 at 7.03 Å", "energy_meV_per_magnetic_atom": 16.6}, {"order": "parallel spins on Mn with Ni1, Ni2, Ni3 and Ni5 opposed", "energy_meV_per_magnetic_atom": 31}, {"order": "spins opposed in none of the Mn–Mn pairs at 4.97 Å and 1/3 at 7.03 Å", "energy_meV_per_magnetic_atom": 32}, {"order": "spins opposed in all of the Mn–Mn pairs at 4.97 Å and none at 7.03 Å", "energy_meV_per_magnetic_atom": 61}]}, "structure": {"cell": {"a": 4.974, "c": 7.026}, "sites": [["Mn", "1a", 0, 0, 0], ["Ni", "1b", 0, 0, 0.5], ["Ni", "1d", 0.5, 0.5, 0.5], ["Ni", "2e", 0, 0.5, 0.5], ["Ni", "2f", 0, 0.5, 0], ["Ni", "8r", 0.2504, 0.2504, 0.2557], ["As", "1c", 0.5, 0.5, 0]], "relaxed_in": "r²SCAN", "starting_structure": "a calculated one from the Alexandria database"}, "ground_state": {"method": "r²SCAN", "program": "dft", "energy_above_hull_meV_per_atom": 41}, "notes_on_the_results": {"notes": ["By their coarse meshes of k-points, the list's energies can be several meV off.", "The polarisation is averaged over about 0.1 eV, and is negative since it favours the minority spin.", "This is the lowest state found from eight collinear starts. The list's distances and energies, per Mn or Ni atom, are from rougher runs with fewer k-points, on the structure relaxed from parallel spins. With the two compared states relaxed and with the full k-points, the best other state of short period (spins opposed in none of the pairs at 4.97 Å and 1/3 at 7.03 Å) lies 29 meV per Mn or Ni atom higher. An order that turns over less often, as with two layers up and two down, or unevenly, as with one spin in four, lies closer to parallel spins, at +16.6 meV per Mn or Ni atom in the rougher runs, but isn't counted as the best other state. The list leaves out further states, from +35 up."]}}